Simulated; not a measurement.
{"formula": "Al2O3", "crystal": "Al2O3", "space_group": "R-3c", "property": "how much a point defect lowers the lattice thermal conductivity", "of": {"defect": "C between the atoms", "charge": 4, "unpaired_electrons": 0, "masses_amu": {"C": 12.0}, "1e20_per_cm3_as_percent_of_the_atoms": 0.085}, "series": ["Defects between the atoms in Al2O3, at a charge of +4, as scatterers of heat", "C between the atoms in Al2O3, at each charge, as a scatterer of heat", "C between the atoms in different crystals, at a charge of +4, as a scatterer of heat"], "method": {"programs": "VASP 6.6.1 for the forces, phono3py 4.13 for three-phonon scattering and the Boltzmann equation, FourPhonon 1.3 for four-phonon scattering, and our own scripts for the sum over the three lowest branches, isotope scattering (by Tamura's formula), relaxations, force constants and T-matrix", "steps": ["The defect's spin and starting structure were taken from a separate search of ours in VASP, among several structures. By that search's energies in r²SCAN, set against HSE06's band edges, this is its stable charge for Fermi levels from 0 to 3.28 eV above the valence-band top, in a gap of 8.11 eV.", "It was relaxed in r²SCAN in supercells of 80 and 160 sites, and from r²SCAN's structure in HSE06 and in PBEsol in 80, each at that method's own lattice constants, in a uniform background charge. Its distances and stretching constants are given for the large supercell in r²SCAN, and for the small one in the other two.", "In each of those, force constants were calculated for the guest and its first neighbours, and for any far-moved or spin-bearing atoms and their neighbours, by moves of ±0.02 Å, with symmetry used for equivalent atoms. In r²SCAN's small supercell that was done for the nearest 24 atoms, out to about the second neighbours, and every method takes the outer ones' part from there. HSE06 and PBEsol take the change from the small supercell to the large one from r²SCAN. Further out, to about 8 Å, the change in the force constants comes from the defect's strain and the pure crystal's third-order constants.", "Each phonon's rate of scattering is the T-matrix's, which holds to all orders for one defect in an endless crystal (after Mingo and others, 2010). It's averaged over the defect's orientations, multiplied by the concentration, and added to the phonon's other rates. A rate that is given for a frequency is a weighted mean over the phonons within about 12% of it, each scaled to it as the fourth power (or within about 20% and as the square, for the pure crystal's). So near a sharp resonance it can be far from the rate at that very frequency. Mass and bonds interfere, so their separate parts don't add up to the whole. A resonance here is a frequency at which one scattering channel's phase shift rises through an odd multiple of π/2, where that channel scatters as strongly as it can. It may be sharp or very broad, and is counted only if the shift goes on by at least 0.1π before it falls back. The shifts are found with the crystal's spectrum smoothed over about 0.2% of its highest frequency, so a resonance that needs a sharper feature of that spectrum, such as a flat band's edge, isn't counted. In 200 tests on coarser grids of frequencies and wavevectors, 96% gave the same result within 3%. In the others the lowest resonance moved by up to 60%, or was found on only one grid.", "The pure crystal was relaxed in each method, at 0 K and with no thermal expansion. HSE06's was relaxed in r²SCAN with the hybrid's change in the forces and stress added, as found in a supercell of 80 atoms.", "Its harmonic force constants come from moving each atom by ±0.02 Å, in r²SCAN in a supercell of 160 atoms. HSE06's and PBEsol's are those, plus the method's own difference from r²SCAN in 80 atoms. Each supercell has one k-point, away from Γ, and a cutoff of 420 eV. The dipoles' long-range part has VASP's Born charges in PBEsol, and the electronic permittivity in r²SCAN from our DFT code. It's multiplied by 1.01 in HSE06 and 0.92 in PBEsol, as fitted to their distant force constants.", "Its third- and fourth-order constants were fitted to the forces in small, randomly shaken supercells, in r²SCAN and in PBEsol. HSE06 has no fit of its own. It takes r²SCAN's, with the third order multiplied by 0.99, the ratio of the two methods' cubic forces in one shaken supercell.", "The conductivity is the lattice's alone, with three-phonon, four-phonon and natural isotope scattering, and is a mean over directions unless one is named. Relaxation times were summed over a mesh of 2,535 wavevectors, except in the three lowest branches, which our own script summed over 6,000 distinct ones that crowd towards Γ. There the three- and four-phonon rates are interpolated, with the three-phonon ones near Γ calculated on meshes two and four times as fine. For longer waves than were calculated, both are taken to fall as the square of the frequency. What the full solution of the Boltzmann equation adds to the relaxation times' result was taken from a mesh of 441 wavevectors, and the tunnelling between branches was added."], "known_error": "This method missed our pass mark against measurements at 300 K. For 11 impurities that give few free carriers, r²SCAN's added thermal resistivity is typically off by a factor of 1.6, either way, where the mark was 1.5. The worst three are off by 2.5 to 3, and the conductivity itself typically by 22%. Of 21 pairs of their samples that differ clearly, 15 are in the right order. A twelfth impurity gave no result. No oxide or interstitial is in that check. It's much worse for dopants that give free carriers. For five in Si, 3C-SiC and GaN, the measured added resistivity is typically four times r²SCAN's, and can be far more, probably because the carriers' own scattering is left out. So these values aren't those of a crystal with that many free carriers. The change in the force constants is cut off beyond the nearest atoms, in every method alike. Against r²SCAN's own forces for a frozen sound wave, on ten dopants, that put the bonds' part of the scattering off by about 10% in the middle of the acoustic band, and by a typical factor of 1.5 (2.7 at worst) at the lowest frequencies tested, either way. Against published calculations of 12 defects, r²SCAN's added resistivity is within 40% for nine. For three shallow dopants it's about two to four times smaller than theirs, which we haven't explained."}, "results": {"r²SCAN": {"mean_conductivity_at_300_K_without_free_carriers_W_per_m_K": {"pure": 38.8, "1e17 per cm³": 38.8, "1e18 per cm³": 38.6, "1e19 per cm³": 37.0, "1e20 per cm³": 28.1, "1e21 per cm³": 14.7}, "defects_per_cm3_that_lower_it_by": {"a tenth": 2.3e+19, "half": 4.1e+20}, "with_1e20_defects_per_cm3": {"fall_at_300_K_percent": 28, "added_thermal_resistivity_at_300_K_m_K_per_kW": 9.9, "conductivity_at_300_K_with_part_of_the_scattering_W_per_m_K": {"the change of the bonds alone, as if the guest had no mass": 28.2}, "other_conductivities_W_per_m_K": {"across c, at 300 K": {"pure": 38.9, "with_defects": 28.5}, "along c, at 300 K": {"pure": 38.7, "with_defects": 27.3}, "at 200 K": {"pure": 76.0, "with_defects": 47.2}, "at 400 K": {"pure": 26.5, "with_defects": 20.9}, "at 600 K": {"pure": 16.7, "with_defects": 14.4}, "with boundaries that limit free paths to 20 nm, at 300 K": {"pure": 13.3, "with_defects": 9.69}, "with boundaries that limit free paths to 100 nm, at 300 K": {"pure": 22.5, "with_defects": 15.2}, "with boundaries that limit free paths to 1000 nm, at 300 K": {"pure": 32.2, "with_defects": 22.1}}, "below_which_half_of_the_heat_is_carried_by_relaxation_times_at_300_K": {"frequency_THz": {"pure": 5.1}, "free_path_nm": {"pure": 53}}, "mean_scattering_rates_of_phonons_at_300_K_per_ns": {"2 THz": {"by_the_defects": 1.6, "by_their_bonds_alone": 1.6, "in_the_pure_crystal": 33}, "3 THz": {"by_the_defects": 7.8, "by_their_bonds_alone": 7.6, "in_the_pure_crystal": 75}, "4 THz": {"by_the_defects": 30, "by_their_bonds_alone": 29, "in_the_pure_crystal": 130}, "6 THz": {"by_the_defects": 320, "by_their_bonds_alone": 310, "in_the_pure_crystal": 260}, "8 THz": {"by_the_defects": 300, "by_their_bonds_alone": 300, "in_the_pure_crystal": 360}, "12 THz": {"by_the_defects": 300, "by_their_bonds_alone": 300, "in_the_pure_crystal": 350}}}, "lowest_resonance": {"frequency_THz": 7.4}, "the_guest's_neighbours": [{"to": "3 O", "distance_Å": 1.29, "stretching_constant_eV_per_Å2": 34.3}], "principal_stiffnesses_against_moving_that_atom_alone_eV_per_Å2": {"C": [23.8, 72.8, 72.8]}}, "HSE06": {"mean_conductivity_at_300_K_without_free_carriers_W_per_m_K": {"pure": 36.7, "1e17 per cm³": 36.7, "1e18 per cm³": 36.5, "1e19 per cm³": 35.0, "1e20 per cm³": 26.8, "1e21 per cm³": 14.0}, "defects_per_cm3_that_lower_it_by": {"a tenth": 2.4e+19, "half": 4.3e+20}, "with_1e20_defects_per_cm3": {"fall_at_300_K_percent": 27, "added_thermal_resistivity_at_300_K_m_K_per_kW": 10, "conductivity_at_300_K_with_part_of_the_scattering_W_per_m_K": {"the change of the bonds alone, as if the guest had no mass": 26.9}, "other_conductivities_W_per_m_K": {"across c, at 300 K": {"pure": 36.7, "with_defects": 27.1}, "along c, at 300 K": {"pure": 36.6, "with_defects": 26.1}, "at 200 K": {"pure": 71.3, "with_defects": 44.6}, "at 400 K": {"pure": 25.2, "with_defects": 19.9}, "at 600 K": {"pure": 15.9, "with_defects": 13.8}, "with boundaries that limit free paths to 20 nm, at 300 K": {"pure": 12.9, "with_defects": 9.46}, "with boundaries that limit free paths to 100 nm, at 300 K": {"pure": 21.5, "with_defects": 14.7}, "with boundaries that limit free paths to 1000 nm, at 300 K": {"pure": 30.5, "with_defects": 21.2}}, "below_which_half_of_the_heat_is_carried_by_relaxation_times_at_300_K": {"frequency_THz": {"pure": 5.1}, "free_path_nm": {"pure": 51}}, "mean_scattering_rates_of_phonons_at_300_K_per_ns": {"2 THz": {"by_the_defects": 1.8, "by_their_bonds_alone": 1.8, "in_the_pure_crystal": 35}, "3 THz": {"by_the_defects": 8.6, "by_their_bonds_alone": 8.4, "in_the_pure_crystal": 80}, "4 THz": {"by_the_defects": 34, "by_their_bonds_alone": 33, "in_the_pure_crystal": 140}, "6 THz": {"by_the_defects": 330, "by_their_bonds_alone": 330, "in_the_pure_crystal": 280}, "8 THz": {"by_the_defects": 300, "by_their_bonds_alone": 300, "in_the_pure_crystal": 380}, "12 THz": {"by_the_defects": 310, "by_their_bonds_alone": 310, "in_the_pure_crystal": 380}}}, "lowest_resonance": {"frequency_THz": 7.3}, "the_guest's_neighbours": [{"to": "3 O", "distance_Å": 1.29, "stretching_constant_eV_per_Å2": 36.6}], "principal_stiffnesses_against_moving_that_atom_alone_eV_per_Å2": {"C": [25.5, 77.1, 77.1]}}, "PBEsol": {"mean_conductivity_at_300_K_without_free_carriers_W_per_m_K": {"pure": 35.9, "1e17 per cm³": 35.9, "1e18 per cm³": 35.7, "1e19 per cm³": 34.2, "1e20 per cm³": 25.9, "1e21 per cm³": 13.4}, "defects_per_cm3_that_lower_it_by": {"a tenth": 2.3e+19, "half": 4e+20}, "with_1e20_defects_per_cm3": {"fall_at_300_K_percent": 28, "added_thermal_resistivity_at_300_K_m_K_per_kW": 11, "conductivity_at_300_K_with_part_of_the_scattering_W_per_m_K": {"the change of the bonds alone, as if the guest had no mass": 26.0}, "other_conductivities_W_per_m_K": {"across c, at 300 K": {"pure": 36.1, "with_defects": 26.4}, "along c, at 300 K": {"pure": 35.5, "with_defects": 24.9}, "at 200 K": {"pure": 69.5, "with_defects": 42.9}, "at 400 K": {"pure": 24.7, "with_defects": 19.4}, "at 600 K": {"pure": 15.6, "with_defects": 13.4}, "with boundaries that limit free paths to 20 nm, at 300 K": {"pure": 12.7, "with_defects": 9.26}, "with boundaries that limit free paths to 100 nm, at 300 K": {"pure": 21.2, "with_defects": 14.3}, "with boundaries that limit free paths to 1000 nm, at 300 K": {"pure": 29.9, "with_defects": 20.5}}, "below_which_half_of_the_heat_is_carried_by_relaxation_times_at_300_K": {"frequency_THz": {"pure": 5.0}, "free_path_nm": {"pure": 49}}, "mean_scattering_rates_of_phonons_at_300_K_per_ns": {"2 THz": {"by_the_defects": 2.0, "by_their_bonds_alone": 1.9, "in_the_pure_crystal": 36}, "3 THz": {"by_the_defects": 9.7, "by_their_bonds_alone": 9.5, "in_the_pure_crystal": 81}, "4 THz": {"by_the_defects": 40, "by_their_bonds_alone": 39, "in_the_pure_crystal": 140}, "6 THz": {"by_the_defects": 340, "by_their_bonds_alone": 340, "in_the_pure_crystal": 280}, "8 THz": {"by_the_defects": 290, "by_their_bonds_alone": 290, "in_the_pure_crystal": 360}, "12 THz": {"by_the_defects": 300, "by_their_bonds_alone": 300, "in_the_pure_crystal": 380}}}, "lowest_resonance": {"frequency_THz": 7.0}, "the_guest's_neighbours": [{"to": "3 O", "distance_Å": 1.3, "stretching_constant_eV_per_Å2": 34.0}], "principal_stiffnesses_against_moving_that_atom_alone_eV_per_Å2": {"C": [21.5, 71.1, 71.1]}}}, "agreement": "At 300 K, 1e20 of these defects per cm³ lower the mean conductivity by 28% in r²SCAN, 27% in HSE06 and 28% in PBEsol. So the methods agree closely on the added resistivity, whose largest value is 1.09 times the smallest. The lowest resonance is at 7.4 THz in r²SCAN, 7.3 THz in HSE06 and 7.0 THz in PBEsol.", "structure": {"host": {"cell_in_Å": {"r²SCAN": {"a": 4.754, "c": 12.98}, "HSE06": {"a": 4.751, "c": 12.973}, "PBEsol": {"a": 4.773, "c": 13.008}}, "sites_in_r²SCAN": [["Al", "12c", 0.0, 0.0, 0.1482], ["O", "18e", 0.3063, 0.0, 0.25]], "starting_structure": "a measured one from the Crystallography Open Database"}, "the_guest's_place_in_r²SCAN_as_fractions_of_the_cell": [0.0, 0.0, 0.25], "nearby_atoms_in_r²SCAN_in_Å_from_the_guest_with_x_along_a_and_y_in_the_plane_of_a_and_b": [["C", 0.0, 0.0, 0.0], ["O", -0.65, -1.12, 0.0], ["O", 1.29, 0.0, 0.0], ["O", -0.65, 1.12, 0.0], ["O", 0.91, 1.41, -2.21], ["O", 0.76, 1.5, 2.21], ["O", -1.68, 0.09, -2.21], ["O", 0.76, -1.5, -2.21], ["O", 0.91, -1.41, 2.21], ["O", -1.68, -0.09, 2.21], ["Al", 0.0, 0.0, -2.85], ["Al", 0.0, 0.0, 2.85], ["Al", 2.37, 1.41, -0.9], ["Al", 0.04, 2.75, 0.9], ["Al", -2.41, 1.34, -0.9], ["Al", 2.37, -1.41, 0.9], ["Al", 0.04, -2.75, -0.9], ["Al", -2.41, -1.34, 0.9]]}, "notes": {"on all the methods": ["These values are for this defect alone, spread at random, with no clusters or precipitates. The higher concentrations may be far more than the crystal can dissolve.", "A charged defect comes with free carriers or with other defects that balance its charge, and their own scattering is left out, as is any heat that carriers conduct. For a shallow dopant, the free carriers can scatter more than the dopant does.", "The charge's pull on the ions is included only within the supercell. In 16 tests in r²SCAN, carrying it on to 11 Å by Coulomb's law typically raised the added resistivity by about 10% (from −4 to +21%), so it's probably a little low here, unless other charges screen that pull. The rates at the lowest frequencies typically rose by half, and at most nearly threefold, while some others fell. In 56 more tests it moved the lowest resonance by over 10% in about a tenth, and at most by a factor of two.", "Spin–orbit coupling is left out.", "In r²SCAN, the added resistivity at 1e20 per cm³ changes by 0.29% without the finest mesh of wavevectors, by relaxation times, and by 0.73% if the second neighbours' own force constants come from the strain alone.", "One of the pure crystal's shear moduli can be found from its long waves in two ways, which elasticity requires to agree. As speeds of sound, they differ by 7% in r²SCAN, probably from errors in the supercell's most distant force constants. ", "The pure crystal's own force constants and scattering rates were calculated once beforehand, in 304 core-hours, which the runs below leave out.", "VASP prints its BRMIX warning once in a charged cell's first, rough run, since that starts from neutral atoms' density. That one is harmless."]}, "run_times": ["r²SCAN relaxation in VASP, 2 runs (81 to 161 atoms): 349 to 967 s each on 16 vCPUs (AMD EPYC, Intel Xeon).", "r²SCAN force constants in VASP, 4 runs (81 to 161 atoms): 852 to 1,809 s each on 16 vCPUs (AMD EPYC, Intel Xeon).", "the change in the force constants, and the supercell's stability, 8 runs: 1 to 2 s each on 4 vCPUs (AMD EPYC, Intel Xeon).", "the T-matrix, and the Boltzmann equation in phono3py, 3 runs: 185 to 306 s each on 16 vCPUs (AMD EPYC).", "the scattering's phase shifts, for any resonances, 3 runs: 70 to 99 s each on 16 vCPUs (AMD EPYC, Intel Xeon).", "HSE06 relaxation in VASP (81 atoms): 587 s on 16 vCPUs (AMD EPYC).", "HSE06 force constants in VASP, 2 runs (81 atoms): 1,851 to 2,875 s each on 16 vCPUs (AMD EPYC).", "PBEsol relaxation in VASP (81 atoms): 140 s on 16 vCPUs (AMD EPYC).", "PBEsol force constants in VASP (81 atoms): 630 s on 16 vCPUs (AMD EPYC)."]}